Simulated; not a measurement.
{"formula": "GaN", "space_group": "F-43m", "property": "orbital make-up of the electronic states", "method": {"name": "r²SCAN, with Löwdin's projections of the states", "program": "our DFT code", "known_error": "In our tests on 61 crystals, our DFT code and VASP agreed within 0.05 eV on a centre and 1 point on a share nine times in ten, but another choice of orbitals often changes a share by 10 to 60% of itself, and typically moves a centre by 0.1 eV, or by 0.3 for an early metal's d and 0.7 for a metal's p."}, "notes": ["Our DFT code projects the states on free atoms' orbitals, made orthogonal by Löwdin's method, and our own script averages over energy, so counts and shares are approximate.", "A shell's centre is the mean energy of the middle 80% of its filled states, over all its element's atoms, and its marks are the means around their 10% and 90% points. Its count includes its share of the bonds, so a formally empty shell has one too.", "What a shell has below the lowest energy that is counted, as in the 2s bands of N, O and F, is left out, so its count can be short.", "Energies are from the valence-band top, and states are counted down to −12 eV, or −17 for Ga 4s. A shell may have gaps between its marks, so its centre is a mean and needn't be a level. Weight in a distant band can pull a mark far out, and the centre too.", "The shares of the highest filled and the lowest empty state are means over any states that are degenerate with them. Those within 0.3 eV can differ, since a flatter band nearby can outweigh that state.", "The remaining notes are on the crystal's structure and ground state.", "The gap in r²SCAN is typically 20 to 30% too narrow, by our tests."], "caution": "Some of these results are doubtful; see the notes after them.", "values": {"filled_shells": {"Ga 4s": {"electrons_per_atom": 0.7, "centre_eV": -7.26, "lower_mark_eV": -15.9, "upper_mark_eV": -3.1}, "Ga 4p": {"electrons_per_atom": 1.0, "centre_eV": -3.33, "lower_mark_eV": -7.2, "upper_mark_eV": -1.3}, "N 2p": {"electrons_per_atom": 4.2, "centre_eV": -2.84, "lower_mark_eV": -6.0, "upper_mark_eV": -0.9}}, "shares_within_0.3_eV_of_the_valence_band_top_percent": {"N 2p": 92, "Ga 4p": 4, "the rest": 4}, "shares_within_0.3_eV_of_the_conduction_band_bottom_percent": {"Ga 4s": 48, "N 2p": 7, "Ga 4p": 3, "the rest": 42}, "shares_of_the_highest_filled_state_percent": {"N 2p": 94, "Ga 4p": 2, "the rest": 5}, "shares_of_the_lowest_empty_state_percent": {"Ga 4s": 55, "the rest": 45}}, "structure": {"cell": {"a": 4.498}, "sites": [["Ga", "4a", 0, 0, 0], ["N", "4c", 0.25, 0.25, 0.25]], "relaxed_in": "r²SCAN", "starting_structure": "a calculated one from the Open Quantum Materials Database"}, "ground_state": {"method": "r²SCAN", "program": "our DFT code", "energy_above_hull_meV_per_atom": 7, "magnetic_order": "none"}, "notes_on_the_results": {"notes": ["The rest of the states lies in shells that aren't named, such as most elements' outer s, or in no orbital, as between the atoms. At the conduction-band bottom it is so large that the named shells are a poor description.", "The remaining notes are on the crystal's structure and ground state.", "The crystal lies 7 meV per atom above another structure of this formula, one from the Materials Project in space group P6_3mc."]}, "run_times": {"this_property": ["Our DFT code, r²SCAN single point with density of states (2 atoms, 10×10×10 k-mesh, 21×21×21 k-mesh for the density of states): 2 s on 4 vCPUs (AMD EPYC)."]}}